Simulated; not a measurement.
{"defect": "a dangling bond on O, backed by two Hf", "passivant": "H", "place": "1.4 Å into the amorphous HfO₂ from interface 2, monolayer WSe₂ over amorphous HfO₂", "stack": "amorphous HfO₂ on monolayer WSe₂", "series": ["H on the dangling bonds in a stack of amorphous HfO₂ on monolayer WSe₂"], "model": "The clean cell has 210 atoms and is 13.2 × 11.4 Å in the plane. It repeats 6 Å of monolayer WSe₂ and 14 Å of amorphous HfO₂, with no vacuum. The periodic stack alternates unstrained monolayer WSe₂ with amorphous HfO₂, whose outermost O atoms are 12 Å apart, across van der Waals gaps. Two Se atoms have weak bonds, of 3.2 and 3.3 Å, to exposed Hf. The oxide's faces have 2.7 hydroxyl groups per nm². The oxide was melted and quenched alone, between flat walls, on the learned potential NEP89, and then annealed on the learned potential PET-MAD, while a restraint kept the film from polarising along the normal. This one was chosen from 8 that r²SCAN+rVV10 relaxed, by their energies, gaps, built-in fields and odd coordinations. r²SCAN+rVV10 aged it by keeping whichever of 126 local disturbances lowered it, and relaxed its atoms and its period. It is one model of many possible local structures.", "method": "Plane-wave PAW DFT in our DFT code, with waves that fade out about a cutoff of 510 eV and end at 561, the one k-point (¼, ¼, ¼) and 0.01 eV of Gaussian smearing. The meta-GGA r²SCAN and the screened hybrid HSE06 each relaxed all the atoms, at a fixed lattice. In this stack r²SCAN has rVV10 and HSE06 has D3(BJ), and the others have no dispersion. In the model that corrects for periodic images, the sheet has its bulk crystal's permittivities over one layer's spacing, and a further 0.6 Å of vacuum, with smoothed edges, parts it from the insulator on each side. That width was fitted to the far atoms' potentials in 58 charged states of such stacks with glasses, and in five with h-BN. The learned potential PET-MAD, which knows no charge, relaxed 10 starts of the bare defect and 14 with the passivant, and proposed their forms. Rough neutral single points, and then the relaxed states' orbitals, suggested which charges could be stable with the Fermi level between about -1.6 and 3.3 eV on HSE06's scale below. No charge past ±4 was tried, nor past ±2 in a cell that differs from the clean one only by an O atom or an added H. r²SCAN relaxed the likeliest forms, and any that were built by rule, with the charge 0 or −1 when bare and 0 with the passivant. In each charge that the passivated one held, it also relaxed any new form among the lowest two that another learned potential found from those forms and 32 or more distortions. For the bare neutral, HSE06 also had three starts with the O pushed 0.45 Å aside. HSE06 relaxed the lowest of them, and further starts. Each charge's lowest state was then solved again with a free spin and a search for lower electronic states. A charge counts only if it stays at the defect, and its periodic images are removed by this study's own solution of Komsa and Pasquarello's model for layered dielectrics. The single points are only of the charges that HSE06 holds. So small a cell can't show a shallow level. A layer's band edges are calculated apart, in the same functional on a k-mesh, and lined up by the potential at its inner atoms. They are the bulk material's, and lack a thin layer's confinement, though a monolayer's are those of the lone sheet. A crystal's have r²SCAN's shift from spin–orbit coupling, which nothing else has, and a glass's lie in the tails of its bands. No energy has vibrations or temperature.", "known_errors": "Against 10 measured activation energies of H₂'s reaction with dangling bonds and of the H's loss, with zero-point terms, HSE06 was 0.35 eV off on average (16% of their size). That missed our marks, but beat predicting no change between like cases. The others' mean misses were: HISS 0.36 eV (17%), r²SCAN 0.39 eV (18%). At the Si and Ge of a channel, its barriers counted from H₂ in the gas were on average 0.33 eV too low (21%), and its energies to free an H atom 0.48 eV too high (18%). Some of the measured barriers count from H₂ dissolved in the oxide, which could move that first error by 0.1 eV (6%) either way. Those are all in Si, SiGe, SiC or SiO₂, and no other material's, passivant's or step's energy was checked. r²SCAN's anharmonic X–H stretches were on average 2.6% from 12 measured ones, some of them on free surfaces. That failed our check, as it did no better between like cases than predicting no change. Against 10 measured levels of dangling bonds at Si and SiC under SiO₂, HSE06 was 0.58 eV off on average (28% of the gap). That failed our check, as it did no better between like cases than predicting no change. On Si its +1/0 levels were on average 0.31 eV too low (28%), and its 0/−1 levels 0.13 eV too high (12%). On SiC those of a C adatom over a second-layer C, which may not be the measured centre, were 2.01 eV too high (62%). Against 46 measured levels of main-group defects in bulk crystals, placed in the middle of such stacks' channels, HSE06 gave a value for 43, and was 0.13 eV off on average (7% of the gap). That missed our marks, but beat predicting no change between like cases. Against 24 measured levels of transition metals placed likewise, HSE06 was 0.18 eV off on average (13% of the gap). That passed our check. Against 9 measured levels in insulators, which are less surely assigned, HSE06 gave a value for 7, and was 0.54 eV off on average (8% of the insulator's calculated gap), mostly too low. That missed our marks, but beat predicting no change between like cases. Against 36 measured valence offsets at insulators, HSE06 was 0.73 eV off on average (36% of their size), mostly too low. That missed our marks, but beat predicting no change between like cases. HSE06's isotropic hyperfine couplings were a median of 22% from 9 measured ones. That missed our marks, but beat predicting no change between like cases. A 4×4 k-mesh moved r²SCAN's formation energies of seven defects by up to 0.03 eV (about 1%) in a stack on Si that is 12 Å wide, and a Si vacancy's by 0.18 eV (about 5%) in one of 11 Å. The search for forms had one round unless the method says two, and it can miss a lower one, above all in a glass. After one round, a harder search put some charge over 0.1 eV lower in r²SCAN in 18 of 70 random defects, by 0.55 eV on average (19% of those formation energies) and up to 1.3. After two, a third round did so in 8 of 50 others, by 0.47 eV on average (23% of those formation energies) and up to 1.0. A state with fewer than two unpaired electrons had our DFT code's light search for lower electronic states, and its standard one lowered none of 180 such states. In 139 defects, VASP's r²SCAN levels on the same structures differed by 0.02 eV on average (0.8% of the first layer's HSE06 gap). In 73 cases drawn at random, a wider search from another seed found a passivated form over 0.1 eV lower in r²SCAN for 21, by up to 3.44 eV (74% of its binding energy). In 69 cases, VASP's r²SCAN binding energy on the same structures differed by 0.03 eV on average (0.5%).", "notes": ["The passivated site is the clean stack's own, which was built round this H.", "In each charge the search preferred forms in which the passivant stays as a cap on that atom. One with other bonds can be lower.", "The lone interstitial: In HSE06's charge +1 it brings the new bond O151–H211. In HSE06's charge −1 it brings the new bonds Hf71–H211, Hf72–H211 and Hf73–H211.", "Bare: None of the other charges that were tried gave HSE06 a deep level in that range. This cell can't show a shallow level.", "Bare: The defect may have further levels in its own layer's wider gap, since a charge whose orbital lies in the bands of monolayer WSe₂ can't be kept on it here.", "With the passivant: No other charge was run, as no form had an orbital at the defect that could take one in that range. This cell can't show a shallow level.", "With the passivant: The defect may have further levels in its own layer's wider gap, since a charge whose orbital lies in the bands of monolayer WSe₂ can't be kept on it here."], "conventions": "Edges, levels and orbitals count from each functional's own valence edge of monolayer WSe₂, where that layer comes nearest to the bare defect, though a lone interstitial inside that layer counts from the edge at its own place. A built-in field makes that edge vary with depth, which moves any energy that changes the charge. A binding energy is what it takes to remove the passivant, and a reaction energy is negative where passivation gives energy off. An energy at an edge or at mid-gap has the Fermi level there in monolayer WSe₂, and each defect in its lowest held charge. Atoms keep their numbers in the clean stack, added ones follow those, and z runs across the layers. Each near atom is at its periodic image nearest the defect, so a bond may cross the cell's edge. An IAO charge is an atom's charge in our DFT code's intrinsic atomic orbitals.", "band_edges_eV": {"HSE06": {"monolayer WSe₂": {"valence": 0.0, "conduction": 1.75}, "amorphous HfO₂": {"valence": -2.29, "conduction": 3.27}}, "HISS": {"monolayer WSe₂": {"valence": 0.0, "conduction": 1.82}, "amorphous HfO₂": {"valence": -2.81, "conduction": 3.54}}, "TASK": {"monolayer WSe₂": {"valence": 0.0, "conduction": 1.49}, "amorphous HfO₂": {"valence": -1.83, "conduction": 3.48}}, "r²SCAN": {"monolayer WSe₂": {"valence": 0.0, "conduction": 1.41}, "amorphous HfO₂": {"valence": -1.78, "conduction": 2.64}}}, "binding_energy_eV": {"against a free H atom": {"at the valence edge": {"HSE06": 3.79, "HISS": 3.83, "r²SCAN": 3.54}, "at mid-gap": {"HSE06": 2.92, "HISS": 2.92, "r²SCAN": 2.83}, "at the conduction edge": {"HSE06": 2.04, "HISS": 2.01, "r²SCAN": 2.13}}, "against interstitial H, as found at one place 5.3 Å into the amorphous HfO₂": {"at the valence edge, where HSE06 gives that the charge +1": {"HSE06": 0.76, "r²SCAN": 0.81}, "at mid-gap, where HSE06 gives that the charge +1": {"HSE06": 0.76, "r²SCAN": 0.81}, "at the conduction edge, where HSE06 gives that the charge −1": {"HSE06": 0.33, "r²SCAN": 0.56}}}, "reaction_energy_at_mid-gap_eV": {"exchanging atoms with H₂ molecules": {"HSE06": -0.65, "HISS": -0.66, "r²SCAN": -0.5}}, "effect on the gap of monolayer WSe₂": {"bare, it has the charge −1 across the gap, as a fixed charge or an ionised acceptor; with the passivant, it is neutral across the gap": ["HSE06", "HISS", "r²SCAN"]}, "lowest_held_charges_as_the_Fermi_level_rises_through_that_gap": {"bare": {"HSE06": ["−1"], "HISS": ["−1"], "TASK": ["−1"], "r²SCAN": ["−1"]}, "passivated": {"HSE06": ["0"], "HISS": ["0"], "r²SCAN": ["0"]}}, "charge_transition_levels_eV": {"bare": "No deep level was found.", "passivated": "No deep level was found."}, "agreement_of_the_functionals": {"spread_of_the_binding_energy_at_mid-gap": "0.09 eV, or 3% of HSE06's binding energy", "all_give_the_reaction_with_the_elements_one_sign": true, "all_give_one_effect_on_the_gap": true}, "bare_at_mid-gap_in_HSE06": [{"charge": "−1", "net_spin_moment_mu_B": 0, "atoms": [{"atom": "O201", "bonds_angstrom": {"Hf59": 1.95, "Hf76": 1.979}, "bond_angles_degrees": [124.0], "iao_charge": -0.75, "iao_charge_in_the_clean_stack": -0.76}, {"atom": "Hf59", "bonds_angstrom": {"O201": 1.95, "O105": 1.961, "O124": 2.09, "O154": 2.11, "O125": 2.154, "Se37": 3.279}, "iao_charge": 1.52, "iao_charge_in_the_clean_stack": 1.58}, {"atom": "O137", "bonds_angstrom": {"Hf69": 1.98, "Hf67": 2.119, "Hf76": 2.135}, "bond_angles_degrees": [103.7, 117.3, 131.3], "iao_charge": -0.78, "iao_charge_in_the_clean_stack": -0.82}, {"atom": "Hf65", "bonds_angstrom": {"O190": 1.919, "O144": 2.044, "O125": 2.047, "O177": 2.095, "O187": 2.098}, "iao_charge": 1.54, "iao_charge_in_the_clean_stack": 1.55}, {"atom": "O178", "bonds_angstrom": {"Hf95": 2.134, "Hf62": 2.173, "Hf67": 2.264}, "bond_angles_degrees": [90.0, 99.2, 165.5], "iao_charge": -0.84, "iao_charge_in_the_clean_stack": -0.86}, {"atom": "Hf80", "bonds_angstrom": {"O156": 1.984, "O167": 1.989, "O175": 2.041, "O143": 2.101, "O134": 2.21, "O163": 2.288}, "iao_charge": 1.53, "iao_charge_in_the_clean_stack": 1.56}, {"atom": "O194", "bonds_angstrom": {"Hf52": 2.046, "Hf86": 2.097, "Hf63": 2.221, "Hf64": 2.581}, "bond_angles_degrees": [85.1, 87.7, 104.0, 107.9, 108.3, 142.9], "iao_charge": -0.78, "iao_charge_in_the_clean_stack": -0.79}], "new_bonds_angstrom": {"Hf64–O194": 2.58}, "broken_bonds_angstrom": {"Hf59–O137": 3.09, "Hf65–O178": 3.02, "Hf80–O194": 3.17}, "largest_move_of_a_host_atom_angstrom": {"within 5 Å": 0.46, "beyond": 0.49}, "included_correction_for_periodic_images_eV": 0.06}], "passivated_in_HSE06": [{"charge": "0", "net_spin_moment_mu_B": 0, "atoms": [{"atom": "O201", "bonds_angstrom": {"H210": 0.961, "Hf59": 2.125, "Hf76": 2.169}, "bond_angles_degrees": [108.7, 118.9, 119.1], "iao_charge": -0.76, "iao_charge_in_the_clean_stack": -0.76}, {"atom": "H210", "bonds_angstrom": {"O201": 0.961}, "iao_charge": 0.38, "iao_charge_in_the_clean_stack": 0.38}], "distances_across_the_defect_angstrom": {"O201–H210": 0.96}, "largest_move_of_a_host_atom_angstrom": {"within 5 Å": 0.02, "beyond": 0.02}, "included_correction_for_periodic_images_eV": 0.0, "near_atoms_angstrom": {"O201": [0.26, 0.29, -0.28], "H210": [-0.26, -0.29, 0.28], "Hf59": [-0.58, 2.14, -0.9], "Hf76": [1.35, -0.57, -1.95], "O124": [-2.28, 0.86, -1.18], "O191": [-0.61, -1.44, -2.34], "O137": [1.45, 1.54, -2.12], "Se34": [1.58, -0.77, 2.47], "Se22": [-1.76, -0.77, 2.45], "O164": [1.22, -2.61, -1.23], "Se37": [-0.09, 2.12, 2.45], "O104": [3.16, -0.18, -1.06], "Hf50": [-2.54, -0.9, -2.15], "O105": [-0.78, 2.59, -2.78], "O154": [-2.27, 3.2, -0.3], "O160": [-3.51, -1.71, -0.56], "O190": [2.54, 3.13, -0.31], "O125": [0.12, 4.09, -0.6], "O169": [0.86, -0.04, -4.08]}}], "hydrogen's_vibrations_in_r²SCAN": {"charge": "0", "stretches_with_only_that_bond's_atoms_moving_per_cm": [{"bond": "O201–H210", "length_angstrom": 0.967, "with_H": {"harmonic": 3710, "anharmonic_fundamental": 3514}, "with_D": {"harmonic": 2701, "anharmonic_fundamental": 2597}}], "harmonic_modes_of_its_H_with_all_other_atoms_held_per_cm": [517, 793, 3600], "their_zero_point_energy_eV": {"H": 0.304, "D": 0.215}}, "run_times": ["r²SCAN relaxation in our DFT code, 32 runs (209 to 211 atoms): 117 to 1,973 s each on 16 vCPUs (AMD EPYC, AMD EPYC 9755, Intel Xeon, Intel Xeon 6975P-C).", "search of the defect's forms with the learned potential PET-MAD, 4 runs (209 to 211 atoms): 178 to 342 s each on 16 vCPUs (AMD EPYC).", "r²SCAN single point with a search for lower states in our DFT code, 6 runs (209 to 211 atoms): 213 to 1,013 s each on 32 vCPUs (AMD EPYC, AMD EPYC 9755, Intel Xeon).", "r²SCAN rough single points on the proposed forms in our DFT code, 8 runs (209 to 211 atoms): 87 to 481 s each on 16 vCPUs (AMD EPYC 9755, AMD EPYC 9R45, Intel Xeon, Intel Xeon 6975P-C, Intel Xeon Platinum 8259CL, Intel Xeon Platinum 8488C).", "HSE06 relaxation in our DFT code (210 atoms): 37 s on one H200.", "HSE06 single point with a search for lower states in our DFT code (210 atoms): 66 s on one H200.", "HSE06 relaxation in our DFT code, 7 runs (209 to 211 atoms): 468 to 5,335 s each on 32 vCPUs (AMD EPYC, Intel Xeon).", "HSE06 relaxation in our DFT code, 5 runs (209 atoms): 72 to 91 s each on one H100.", "HSE06 single point with a search for lower states in our DFT code, 2 runs (209 to 210 atoms): 66 to 72 s each on one H100.", "HISS single point with a search for lower states in our DFT code, 2 runs (209 to 210 atoms): 97 to 124 s each on one H100.", "HISS single point with a search for lower states in our DFT code (210 atoms): 122 s on one H200.", "TASK single point with a search for lower states in our DFT code (209 atoms): 40 s on one H100.", "TASK single point with a search for lower states in our DFT code (210 atoms): 364 s on 32 vCPUs (AMD EPYC).", "relaxations with a learned potential, and not DFT, 7 runs (210 to 211 atoms): 6 to 16 s each on one shared H100.", "r²SCAN displacements of hydrogen in our DFT code (210 atoms): 2,737 s on 16 vCPUs (Intel Xeon).", "HSE06 single point with a search for lower states in our DFT code, 3 runs (211 atoms): 2,539 to 3,563 s each on 32 vCPUs (Intel Xeon)."]}